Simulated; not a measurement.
{"property": "migration barrier of a dopant or an impurity", "host": "ZrN", "host_structure": "rock-salt", "guest": "Ga", "defect": "Ga on a site of Zr, paired with a vacancy of Zr", "definition": "The highest point of the lowest path that was found on which the guest can travel without end in at least one direction, counted from the defect's lowest form (a form is a relaxed local minimum). As for diffusion in equilibrium, the path needn't pass through that form, though a guest that starts there has to get out of it first. Only paths on which the vacancy stays within 4.6 Å of the guest's site count, so the path has any way that the vacancy needs round the guest as well as their exchange. At most one host atom may be on a site of another element, and it has to stay near the guest. It leaves out the energy to form the vacancy.", "method": "Plane-wave PAW DFT in our DFT code, on the host's r²SCAN lattice, with the supercell fixed and all atoms free. Forms were relaxed from many starts and joined by climbing-image elastic bands, in r²SCAN at 420 eV, in 128 sites with 2×2×2 k-points. In all it took 10 relaxations and 10 bands in r²SCAN. r²SCAN's barrier is from single points on the deciding structures, at 520 eV with 4×4×4 k-points. It has no spin polarisation. There is no zero-point, thermal, spin–orbit or added dispersion term.", "known_errors": "r²SCAN missed 10 measured activation energies of solutes in Cu and Al by 0.23 eV on average (at worst 0.56 too low). No other host was checked. The search can miss a lower form or path. A second one, with other random starts and twice the effort, moved 3 of 97 barriers by over 0.1 eV. VASP, on the same structures, came within 0.02 eV of 18 r²SCAN barriers of closed-shell defects in hosts with a gap, on average, and 0.11 at worst.", "doubts": ["Some of these results are doubtful; see the notes after them."], "migration_barrier_eV": {"r2SCAN": 3.35}, "r2SCAN_barrier_is_for_travel": "in all three dimensions", "highest_hop_in_which_the_guest_moves": {"top_over_the_lowest_form_eV": {"r2SCAN": 0.87}, "top_over_its_own_lower_end_in_r2SCAN_as_relaxed_eV": 0.54}, "directions": {"about": "These are r²SCAN's as relaxed, and those by extent count from form A. Directions and planes are in the conventional cell, and stand for their equivalents, which together may span more dimensions than one path does. All but the lowest had a lighter search, and so are upper bounds.", "r2SCAN_barriers_by_extent_of_travel_eV": {"in all three dimensions": 3.4}}, "path": {"about": "Structures and energies here are r²SCAN's as relaxed, before the final single points, and energies count from form A. A letter stands for all of a form's copies by symmetry, and a hop may be taken either way. Up to five of the lowest forms are listed, with those on the path. Other atoms than those named may lie well off their sites.", "forms": {"A": {"r2SCAN_energy_eV": 0.0, "is": "Ga on a site of Zr, with a site of Zr empty 4.6 Å from its own. Nearest to the guest are 6 N at 2.05 to 2.25 Å."}, "B": {"r2SCAN_energy_eV": 0.31, "is": "Ga 0.4 Å from a site of Zr, with a site of Zr empty 3.2 Å from its own. Nearest to the guest are 2 N at 1.99 Å and 2 N at 2.20 to 2.23 Å."}}, "hops": [{"hop": 1, "between": ["B", "B"], "largest_moves": "Zr by 3.1 Å and Ga by 0.4 Å", "r2SCAN_energies_along_it_eV": [0.31, 0.47, 1.4, 2.46, 3.33, 3.4, 3.33, 2.44, 1.37, 0.46, 0.31], "is_the_highest": true}, {"hop": 2, "between": ["B", "B"], "largest_moves": "Ga by 2.4 Å", "r2SCAN_energies_along_it_eV": [0.31, 0.46, 0.79, 0.85, 0.78, 0.46, 0.31]}], "a_sequence_of_hops_that_repeats": [1, 2], "at_the_highest_saddle": "Nearest to the guest are 3 N at 2.00 to 2.08 Å.", "r2SCAN_top_of_the_lowest_path_found_that_passes_through_A_as_relaxed_eV": 4.44}, "r2SCAN_as_relaxed_by_sites_in_the_supercell_eV": {"128": 3.4}, "structures": {"about": "The cells are the host's r²SCAN ones. The atoms are those within 4.5 Å of the guest, in Å from it, as r²SCAN relaxed them. The saddle needn't lie beside the lowest form.", "space_group": "Fm-3m (225)", "conventional_cell_ang": [[4.586, 0.0, 0.0], [0.0, 4.586, 0.0], [0.0, 0.0, 4.586]], "supercell_ang": [[0.0, 9.172, 9.172], [9.172, 0.0, 9.172], [9.172, 9.172, 0.0]], "lowest_form": ["Ga 0.00 0.00 0.00", "N 0.00 0.01 2.04", "N 0.00 0.01 -2.18", "N 0.00 -2.24 -0.02", "N -2.24 0.00 -0.02", "N 2.25 0.01 -0.02", "N 0.00 2.25 -0.02", "Zr 0.00 -2.25 2.31", "Zr -2.25 0.01 2.31", "Zr 2.29 -2.28 -0.02", "Zr 2.25 0.00 2.31", "Zr -2.28 -2.28 -0.02", "Zr -2.28 2.29 -0.02", "Zr 0.00 2.26 2.31", "Zr 2.29 2.29 -0.02", "Zr 2.29 0.01 -2.30", "Zr 0.00 -2.29 -2.30", "Zr -2.29 0.00 -2.30", "Zr 0.00 2.30 -2.30", "N -2.28 -2.28 2.27", "N 2.29 -2.28 2.27", "N -2.28 2.29 2.27", "N 2.29 2.29 2.28", "N -2.29 -2.29 -2.31", "N 2.30 -2.29 -2.31", "N -2.29 2.30 -2.31", "N 2.30 2.30 -2.31"], "highest_saddle": ["Ga 0.00 0.00 0.00", "N 0.25 -1.97 0.25", "N 0.23 0.24 -2.05", "N -2.05 0.24 0.23", "Zr 1.23 1.86 1.23", "N 2.62 0.26 0.36", "N 0.36 0.26 2.62", "N 0.03 2.87 0.03", "Zr 0.26 -2.06 -2.07", "Zr -2.07 -2.06 0.26", "Zr -2.07 0.28 -2.07", "Zr 2.55 0.34 -1.95", "Zr -1.95 0.34 2.55", "Zr 2.57 -2.02 0.27", "Zr 0.27 -2.02 2.57", "Zr 0.29 2.58 -2.07", "Zr -2.07 2.58 0.29", "N -2.03 -2.03 -2.03", "N 2.55 -1.99 -2.02", "N -2.02 -1.99 2.55", "Zr 2.70 0.12 2.70", "N -2.04 2.58 -2.04", "N 2.56 -2.06 2.56", "N 2.54 2.57 -2.09", "N -2.09 2.57 2.55", "Zr 0.26 -4.32 0.26", "Zr 0.27 0.27 -4.35", "Zr -4.35 0.27 0.27"]}, "notes_on_the_results": {"doubts": ["The lowest form has the vacancy as far from the guest as the definition allows, so they may repel, and be kept together only by the definition. r²SCAN's barrier counts from a separation of 4.6 Å, and leaves out any work to bring the vacancy there."]}, "warnings_in_any_run_including_those_set_aside": {"cutoff_below_recommended": "The cutoff of 420 eV is below the recommended 500 eV.", "neb_end_point": "The last end point has a residual force of 0.0742 eV/Å, so the barrier from this end point is underestimated."}, "run_times": ["a stretch of the search, which is many r²SCAN relaxations and elastic bands, in our DFT code, 3 runs (127 atoms): 766 to 6,643 s each on 16 vCPUs (AMD EPYC).", "r²SCAN single point, at the higher cutoff and on the finer mesh, in our DFT code, 3 runs (127 atoms): 338 to 417 s each on 16 vCPUs (AMD EPYC)."]}